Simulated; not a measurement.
{"material": "amorphous SiO₂/largely crystalline HfO₂ with an oxide layer of 75% Sn and 25% Sc", "family": "dipole layers between amorphous silica and largely crystalline hafnia", "design": {"dopant": "Sc", "codopant": "Sn", "share": 75}, "added_cations_1e14_per_cm2": {"Sc": 1.81, "Sn": 5.44}, "method": "Learned potentials made this structure. NEP89 quenched the two films, and PET-MAD relaxed them, and then, with every mass set to 25 u, melted the middle of the stack at 5000 K, held it at 3200 K for 4.5 ps, cooled it to 1400 K in 9 ps and then to 100 K, and relaxed it. r²SCAN at 500 eV (PAW, Γ point, dipole correction) then relaxed it for up to 12 steps, towards 0.12 eV/Å. Atoms tagged 0 stayed where the potentials put them, and those tagged 2 moved as one body. The undoped stacks' and crystalline oxides' values were calculated beforehand in the DFT code, with the same PAW files. A threshold shift is the vacuum step of a blank, which is the same stack with a layer of HfO₂, less this stack's.", "check_against_measurements": "This method missed its check: for six elements, differences between mean shifts were 0.32 V off, where 0.25 was allowed and predicting no change gives 0.44. That supports a large change's direction, and not its size. The other quantities are unchecked. Measured with Sc alone, in other stacks: −0.05 V for a whole film of its oxide, with fixed charge taken out (Adachi et al., ECS Transactions 11(4), 157, 2007). No measured shift was compared for Sn.", "limits": "There is no silicon channel, gate metal or fixed charge, and the layer was put at the interface by hand. The potentials have no explicit long-range electrostatics. PET-MAD's energies favour large dipoles more than r²SCAN's do, so it probably exaggerates differences between layers. The slab's free faces can set its gap. The melt's height is fixed by an assumed volume for each oxide, which the added thickness mostly repeats.", "note": "This is one small glass. Its step scatters from glass to glass by 0.6 to 1.2 V, depending on the layer, so only the mean of many is a prediction. A state's shares are as the DFT code divides it among the atoms, and another division would give other shares.", "zero_of_the_shifts": "The blank only adds HfO₂ to HfO₂, which should shift nothing, yet its vacuum step lies 0.26 ± 0.05 V from that of the stack with no layer, for an unknown cause. So the zero of these shifts is unsure by about that much, and those from the blank were mostly more negative than the measured ones. This layer's mean shift is negative from the blank and positive from the stack with no layer, so the calculation doesn't show which way it moves a threshold.", "threshold_shift_of_all_cells_V": {"mean": -0.063, "standard_error": 0.071, "cells": 120, "mean_from_the_stack_with_no_layer": 0.221}, "r2SCAN": {"vacuum_step_hafnia_less_silica_eV": -1.158, "slab_gap_eV": 3.106, "highest_filled_state_shares": {"Si": 0.0, "O": 0.96, "Hf": 0.03, "Sn": 0.0, "Sc": 0.0}, "lowest_empty_state_shares": {"Si": 0.01, "O": 0.57, "Hf": 0.09, "Sn": 0.29, "Sc": 0.05}, "threshold_shift_V": -0.238, "largest_force_left_eV_per_angstrom": 0.313, "dopants": {"Sc": {"effective_coordination_number": 4.62, "oxygen_bond_angstrom": 2.067, "share_of_its_oxygens_on_Si": 0.55, "share_of_its_oxygens_on_Hf": 0.55}, "Sn": {"effective_coordination_number": 4.9, "oxygen_bond_angstrom": 2.03, "share_of_its_oxygens_on_Si": 0.39, "share_of_its_oxygens_on_Hf": 0.61}}, "Si_O_Si_bridges": 40, "oxygens_on_one_Si": 16, "O_O_bonds": 0}, "structure_from_the_learned_potentials": {"cell_angstrom": [10.5, 10.5, 29.0], "elements": "Si O O Si O O O O O O O O O O Si O O O O Si O Si O Si O O O Si O O Si O Si Si O O O O O Si O O Si Si Si Si Si O O O O O O Si Si O O O Si Si Si Si O O O O O O Si Si O O O O Hf O O Hf Hf O O Hf O O O O O Hf Hf O O Hf Hf O O Hf O O O O O Hf O O O Hf Hf Hf O O Hf O O O Hf O O O O O O O O Hf O Hf Hf Hf Hf O O O O O O O O Hf Hf Hf Hf O O O O O O Sn Sc Sn Sn O O O O O O O Sn O Sc O O Sn O Sn O", "tags": "10011111001101001000000010101101100110010001010000011001001111001111100122122122222111111222112121112121222112121222112211221121211122121222111111111111111111111111111", "positions_angstrom": [[5.209, 5.218, 9.787], [6.033, 1.217, 6.239], [3.886, 8.082, 8.555], [4.343, 8.295, 14.147], [2.55, 1.67, 9.939], [1.521, 5.955, 11.594], [10.441, 0.917, 9.17], [3.36, 3.426, 12.617], [4.447, 2.524, 7.966], [1.002, 2.716, 5.202], [1.125, 3.26, 16.527], [8.005, 4.372, 11.998], [8.086, 0.843, 7.925], [1.454, 7.772, 9.666], [3.244, 1.565, 8.495], [6.092, 9.52, 7.771], [2.802, 0.45, 13.142], [9.304, 9.105, 7.974], [6.905, 5.936, 5.968], [1.547, 9.244, 5.806], [5.449, 5.414, 8.218], [9.769, 4.477, 8.435], [0.288, 3.91, 7.335], [2.596, 6.413, 5.929], [5.447, 7.747, 15.259], [10.462, 9.365, 5.527], [8.531, 9.996, 10.346], [6.982, 0.121, 6.941], [6.303, 5.35, 17.71], [3.684, 4.771, 10.008], [2.14, 1.703, 5.817], [0.718, 3.058, 10.815], [5.649, 8.024, 11.338], [4.805, 9.402, 8.742], [7.857, 9.764, 5.873], [8.814, 3.62, 9.426], [5.313, 9.285, 10.293], [8.753, 5.523, 7.745], [1.642, 5.239, 5.331], [4.334, 0.742, 13.515], [5.622, 3.816, 6.066], [9.032, 7.354, 5.91], [8.516, 5.862, 6.181], [7.404, 4.255, 13.512], [4.952, 2.414, 6.415], [0.928, 1.527, 10.319], [9.152, 8.893, 6.338], [4.192, 6.049, 5.91], [2.104, 0.169, 5.265], [2.278, 7.878, 5.224], [9.487, 4.816, 5.32], [5.776, 4.153, 13.518], [0.763, 0.492, 11.544], [5.515, 5.344, 6.582], [2.284, 7.912, 8.306], [7.593, 1.965, 10.929], [2.138, 6.531, 7.484], [2.01, 1.713, 7.453], [9.114, 10.479, 8.894], [1.189, 0.588, 13.122], [0.588, 6.6, 10.431], [7.697, 3.523, 10.625], [3.814, 0.082, 8.333], [1.738, 9.137, 7.41], [0.225, 5.404, 9.399], [6.245, 4.062, 10.184], [5.614, 6.608, 10.582], [3.6, 4.512, 15.023], [4.301, 3.586, 13.914], [0.465, 4.179, 5.744], [3.65, 2.209, 5.468], [5.303, 0.78, 12.241], [7.251, 10.041, 23.731], [2.003, 3.03, 23.749], [7.174, 8.483, 19.618], [2.004, 10.034, 23.737], [4.447, 6.527, 23.798], [10.04, 6.44, 17.964], [5.876, 3.03, 22.257], [9.691, 3.034, 23.795], [7.251, 3.037, 23.725], [0.631, 10.035, 22.265], [9.692, 6.537, 23.789], [8.183, 2.811, 18.366], [0.012, 4.755, 13.989], [6.017, 3.07, 20.082], [3.375, 0.234, 19.186], [10.24, 3.34, 18.175], [2.585, 4.485, 19.732], [2.003, 6.537, 23.747], [4.447, 3.025, 23.793], [0.633, 3.036, 22.274], [7.216, 4.573, 19.464], [3.46, 9.593, 16.788], [10.016, 4.785, 21.979], [10.237, 9.598, 18.523], [2.039, 8.282, 21.785], [5.741, 0.94, 17.665], [3.269, 6.831, 17.025], [7.297, 10.043, 16.024], [7.288, 8.284, 21.78], [9.249, 9.961, 14.963], [10.014, 8.286, 21.973], [0.826, 3.137, 20.059], [2.042, 4.787, 21.792], [8.546, 8.285, 23.362], [3.295, 1.277, 23.37], [1.786, 1.242, 19.704], [6.344, 6.522, 20.006], [7.289, 4.792, 21.776], [4.964, 1.269, 19.561], [4.446, 10.027, 23.795], [5.96, 10.047, 20.158], [9.692, 10.035, 23.788], [8.542, 1.285, 23.359], [7.286, 1.286, 21.773], [4.508, 2.043, 14.46], [3.392, 2.653, 19.852], [10.015, 1.288, 21.975], [4.76, 1.278, 21.974], [0.721, 10.062, 20.184], [8.644, 7.051, 16.545], [4.765, 4.781, 21.982], [3.295, 8.277, 23.371], [8.255, 10.156, 18.655], [10.081, 3.096, 14.994], [8.543, 4.785, 23.362], [1.999, 8.333, 16.409], [5.877, 10.031, 22.263], [9.206, 1.34, 16.001], [3.654, 4.512, 17.962], [7.05, 8.595, 11.935], [2.039, 1.29, 21.785], [4.763, 8.279, 21.98], [1.108, 5.073, 18.396], [7.253, 6.536, 23.741], [9.139, 5.022, 19.21], [0.634, 6.536, 22.27], [5.882, 6.531, 22.268], [3.298, 4.778, 23.375], [2.348, 4.926, 16.495], [9.491, 4.563, 16.613], [0.831, 6.503, 16.07], [3.518, 6.236, 19.999], [9.835, 7.305, 11.115], [5.923, 8.116, 17.933], [0.115, 9.463, 16.457], [5.389, 9.612, 16.548], [9.183, 8.737, 12.148], [2.269, 4.212, 11.238], [4.657, 6.419, 18.433], [2.834, 8.045, 14.559], [0.679, 1.928, 13.837], [7.663, 5.653, 14.39], [4.615, 7.951, 12.594], [9.038, 7.863, 19.151], [9.162, 8.023, 14.089], [0.929, 7.935, 18.262], [7.112, 0.261, 11.685], [0.267, 1.252, 18.317], [6.824, 6.461, 16.08], [0.417, 9.832, 13.76], [4.792, 9.921, 14.417], [9.646, 6.25, 14.873], [8.161, 3.093, 14.303], [7.752, 1.127, 17.372], [8.4, 10.493, 13.182]]}, "structure_after_r2SCAN": {"cell_angstrom": [10.5, 10.5, 29.0], "elements": "Si O O Si O O O O O O O O O O Si O O O O Si O Si O Si O O O Si O O Si O Si Si O O O O O Si O O Si Si Si Si Si O O O O O O Si Si O O O Si Si Si Si O O O O O O Si Si O O O O Hf O O Hf Hf O O Hf O O O O O Hf Hf O O Hf Hf O O Hf O O O O O Hf O O O Hf Hf Hf O O Hf O O O Hf O O O O O O O O Hf O Hf Hf Hf Hf O O O O O O O O Hf Hf Hf Hf O O O O O O Sn Sc Sn Sn O O O O O O O Sn O Sc O O Sn O Sn O", "tags": "10011111001101001000000010101101100110010001010000011001001111001111100122122122222111111222112121112121222112121222112211221121211122121222111111111111111111111111111", "positions_angstrom": [[5.254, 5.149, 9.778], [6.033, 1.217, 6.239], [3.886, 8.082, 8.555], [4.405, 8.039, 14.078], [2.544, 1.739, 9.928], [1.589, 5.884, 11.581], [10.434, 0.93, 9.172], [3.334, 3.203, 12.59], [4.447, 2.524, 7.966], [1.002, 2.716, 5.202], [1.216, 2.865, 16.388], [8.049, 4.242, 11.939], [8.086, 0.843, 7.925], [1.45, 7.737, 9.669], [3.244, 1.565, 8.495], [6.092, 9.52, 7.771], [2.827, 0.202, 13.167], [9.304, 9.105, 7.974], [6.905, 5.936, 5.968], [1.547, 9.244, 5.806], [5.449, 5.414, 8.218], [9.769, 4.477, 8.435], [0.288, 3.91, 7.335], [2.596, 6.413, 5.929], [5.544, 7.45, 15.13], [10.462, 9.365, 5.527], [8.581, 9.934, 10.337], [6.982, 0.121, 6.941], [6.412, 4.902, 17.622], [3.731, 4.711, 10.04], [2.14, 1.703, 5.817], [0.692, 3.015, 10.915], [5.7, 7.944, 11.286], [4.805, 9.402, 8.742], [7.857, 9.764, 5.873], [8.838, 3.555, 9.387], [5.349, 9.222, 10.271], [8.753, 5.523, 7.745], [1.642, 5.239, 5.331], [4.377, 0.492, 13.511], [5.622, 3.816, 6.066], [9.032, 7.354, 5.91], [8.516, 5.862, 6.181], [7.447, 4.014, 13.435], [4.952, 2.414, 6.415], [0.925, 1.527, 10.319], [9.152, 8.893, 6.338], [4.192, 6.049, 5.91], [2.104, 0.169, 5.265], [2.278, 7.878, 5.224], [9.487, 4.816, 5.32], [5.82, 3.892, 13.401], [0.864, 0.426, 11.484], [5.515, 5.344, 6.582], [2.284, 7.912, 8.306], [7.582, 1.856, 10.886], [2.138, 6.531, 7.484], [2.01, 1.713, 7.453], [9.115, 10.474, 8.892], [1.223, 0.178, 13.028], [0.633, 6.525, 10.429], [7.716, 3.412, 10.569], [3.814, 0.082, 8.333], [1.738, 9.137, 7.41], [0.282, 5.334, 9.391], [6.271, 3.96, 10.122], [5.714, 6.522, 10.549], [3.69, 4.271, 14.955], [4.356, 3.339, 13.837], [0.465, 4.179, 5.744], [3.65, 2.209, 5.468], [5.353, 0.588, 12.249], [7.318, 9.544, 23.647], [2.071, 2.533, 23.664], [7.257, 8.009, 19.54], [2.071, 9.538, 23.652], [4.514, 6.03, 23.714], [10.11, 5.964, 17.886], [5.943, 2.534, 22.173], [9.758, 2.537, 23.71], [7.318, 2.541, 23.641], [0.698, 9.539, 22.181], [9.76, 6.04, 23.704], [8.274, 2.359, 18.414], [0.03, 4.463, 13.931], [6.075, 2.595, 19.998], [3.445, -0.264, 19.139], [10.328, 2.842, 18.09], [2.66, 4.005, 19.651], [2.07, 6.04, 23.663], [4.514, 2.528, 23.708], [0.7, 2.54, 22.19], [7.311, 4.083, 19.397], [3.617, 9.149, 16.754], [10.083, 4.288, 21.895], [10.313, 9.149, 18.411], [2.107, 7.786, 21.701], [5.799, 0.512, 17.613], [3.37, 6.407, 16.991], [7.452, 9.73, 15.959], [7.355, 7.788, 21.696], [9.517, 9.901, 14.853], [10.081, 7.79, 21.889], [0.898, 2.657, 19.976], [2.11, 4.291, 21.708], [8.613, 7.789, 23.278], [3.362, 0.781, 23.286], [1.864, 0.756, 19.63], [6.394, 6.058, 19.921], [7.356, 4.296, 21.692], [5.022, 0.786, 19.512], [4.514, 9.531, 23.711], [6.027, 9.547, 20.07], [9.76, 9.539, 23.704], [8.61, 0.788, 23.275], [7.354, 0.789, 21.689], [4.532, 1.813, 14.423], [3.458, 2.174, 19.784], [10.082, 0.792, 21.891], [4.827, 0.782, 21.889], [0.758, 9.585, 20.091], [8.765, 6.604, 16.473], [4.832, 4.285, 21.898], [3.362, 7.78, 23.286], [8.34, 9.712, 18.609], [10.057, 2.827, 14.959], [8.61, 4.288, 23.278], [2.14, 7.931, 16.376], [5.944, 9.534, 22.178], [9.243, 1.138, 16.083], [3.729, 4.05, 17.88], [7.085, 8.504, 11.914], [2.106, 0.793, 21.701], [4.83, 7.782, 21.896], [1.181, 4.612, 18.322], [7.32, 6.04, 23.657], [9.219, 4.583, 19.153], [0.701, 6.039, 22.186], [5.949, 6.035, 22.183], [3.366, 4.282, 23.291], [2.418, 4.525, 16.432], [9.543, 4.058, 16.59], [0.916, 6.095, 15.972], [3.599, 5.749, 19.928], [9.823, 7.119, 11.105], [6.087, 7.644, 17.79], [0.295, 9.15, 16.321], [5.543, 9.21, 16.459], [9.231, 8.561, 12.161], [2.306, 4.123, 11.232], [4.758, 5.929, 18.376], [2.904, 7.729, 14.493], [0.428, 1.144, 14.074], [7.743, 5.37, 14.345], [4.631, 7.812, 12.503], [9.114, 7.405, 19.047], [9.136, 7.849, 14.103], [0.984, 7.499, 18.148], [7.187, 0.145, 11.693], [0.38, 0.784, 18.222], [6.897, 6.139, 16.062], [0.461, 9.295, 13.363], [4.836, 9.665, 14.396], [9.74, 6.07, 14.71], [8.192, 2.797, 14.159], [7.798, 0.711, 17.389], [8.478, 10.357, 13.166]]}, "run_times": ["melt and quench of 2 cells with the learned potential PET-MAD, 64 runs (167 atoms): 2,119 to 5,516 s each on 4 vCPUs (AMD EPYC, Intel Xeon).", "r²SCAN relaxation, 127 runs (167 atoms): 116 to 1,240 s each on 16 vCPUs (AMD EPYC, Intel Xeon).", "HSE06 single point, 4 runs (167 atoms): 439 to 842 s each on 16 vCPUs (AMD EPYC, Intel Xeon)."]}